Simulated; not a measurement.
{"formula": "Hf2WCr3", "space_group": "R-3m", "property": "electric field gradients and quadrupole couplings", "method": {"name": "r²SCAN", "program": "dft", "known_error": "In our tests on 74 crystals, none a known magnet or with a U, 83 quadrupole couplings lay typically 10% from the measured ones, but small ones can be far off, and in four salts with nearly degenerate d orbitals Fe's Mössbauer splittings were mostly 1.6 to 3 times too large."}, "notes": ["The gradients are for atoms at rest. Vzz is the tensor's principal value of largest size. A coupling is the size of eQVzz/h, for the isotope's tabulated quadrupole moment Q (Stone, IAEA, INDC(NDS)-0833, 2021).", "Spin–orbit coupling is left out, which can move the gradients at and beside Hf and W. In our tests it moved some heavy elements' by next to nothing, and Bi's in Bi₂Se₃ by over half.", "The remaining notes are on the crystal's structure and ground state.", "r²SCAN puts the magnetic metals Cr, Fe and Co too low in energy beside many of their compounds, so one that has been made can seem unstable, most of all where that element is among its competing phases.", "r²SCAN can give a metal moments that are too large, or that the real one lacks, and can choose the wrong order."], "caution": "Some of these results are doubtful; see the notes after them.", "values": {"sites": {"Hf": {"Vzz_1e21_V_per_m2": 4.07, "asymmetry": 0.26, "isotope": "177Hf", "quadrupole_coupling_size_MHz": 332, "highest_NQR_line_MHz": 70.6}, "W": {"Vzz_1e21_V_per_m2": null}, "Cr": {"Vzz_1e21_V_per_m2": -2.25, "asymmetry": 0.13, "isotope": "53Cr", "quadrupole_coupling_size_MHz": 8.15, "highest_NQR_line_MHz": 4.08}}}, "structure": {"cell": {"a": 5.092, "c": 12.601}, "sites": [["Hf", "6c", 0, 0, 0.3758], ["W", "3a", 0, 0, 0], ["Cr", "9d", 0.5, 0, 0.5]], "relaxed_in": "r²SCAN", "starting_structure": "a calculated one from the Alexandria database"}, "ground_state": {"method": "r²SCAN", "program": "dft", "energy_above_hull_meV_per_atom": 85, "magnetic_order": "ferrimagnetic"}, "notes_on_the_results": {"notes": ["In 10²¹ V/m², Vzz comes out as −0.85 (asymmetry 0.48) at W. That isn't given as a value, since it changes much with the k-points.", "Among the atoms of Cr, Vzz lies along 3 different directions.", "By Löwdin's projections, Cr's d orbitals hold 5.16 electrons, and dxy + dx²−y² − (dxz + dyz)/2 − dz² is −0.09, with z along the axis of Vzz. These counts move charge from anions to cations, so they compare only between sites with like neighbours, and to about 0.03 electron. A positive imbalance makes Vzz more positive, but uneven p orbitals, which aren't counted, often outweigh it.", "At Hf, a coarser mesh of k-points may change the gradient by up to a quarter, or by 0.04 × 10²¹ V/m² where it is small.", "The gradients are those of the magnetic state, whose order, uneven filling of the orbitals or slight distortion can give a site a gradient or an asymmetry that the structure's symmetry forbids. Where it makes a site's atoms differ, the largest is given. Vzz runs from −2.25 to −1.86 at Cr. An NQR line leaves out the hyperfine field of that order, which would split it.", "The remaining notes are on the crystal's structure and ground state.", "In its magnetic order, a distortion strains the crystal by up to 0.3%, which is averaged out in the structure that is given."]}, "run_times": {"this_property": ["r²SCAN single point with electric field gradients, 2 runs (12 atoms, spin-polarised): 64 s (500 k-points) and 2.5 min (980 k-points) on 16 vCPUs (AMD EPYC).", "r²SCAN single point (12 atoms, 512 k-points, spin-polarised): 1.7 min on 16 vCPUs (AMD EPYC).", "Together these used 84 vCPU-minutes."]}}